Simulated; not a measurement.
{"formula": "GeSi", "space_group": "F-43m", "property": "a dopant's or impurity's charge states, levels and formation energy", "of": {"defect": "interstitial Ni"}, "series": ["Guests between the atoms in GeSi (F-43m)", "Ni between the atoms in different crystals"], "results": {"r²SCAN": {"method": {"name": "r²SCAN supercell at one k-point, searched from several starting structures in PBEsol, corrected for its size, and set against HSE06's band edges, with the energies of the states that are stable or nearly so from a larger supercell of 128 atoms at four k-points", "program": "VASP 6.6.1 for the supercells and the alignment of the band edges, and our DFT code for the host's permittivities, gap in HSE06 and competing phases, with our own scripts for the search, the relaxations and the size correction", "known_error": "As it's run here, against 10 measured levels of interstitials (all in Si or Ge), this method was 0.08 eV off on average, or 7% of the gap (18% at worst), where guessing mid-gap is 27% off. Any that it didn't find in the gap (2) count as at its edge. That passed our mark. The tests of the method as it's run here weren't blind: the calculation, and our rules for which values count, were refined after results on those cases had been seen, though nothing was fitted to them. Formation energies were checked only for 8 interstitial 3d metals in Si, and were 0.43 eV (16%) from measured ones on average, and mostly too low.", "formation_energies": "They are VASP's, all raised by 0.01 eV, which is our DFT code's difference from it on single points at a charge of 0, each with its own elements. That is because VASP's PAW files here are lighter."}, "values": {"host_band_gap_in_HSE06_eV": 1.09, "stable_charges": [0], "further_charges_may_be_stable": true, "transition_levels": [], "formation_energy_with_fermi_level_at_valence_band_top_eV": {"+2": 2.47, "+1": 2.25, "0": 2.17, "-1": 3.62}, "formation_energy_with_fermi_level_in_mid_gap_eV": 2.17, "growth_for_these_energies": {"favours_the_defect": "most", "chemical_potentials_from_elements_at_0_K_eV": {"Ni": -1.05}, "in_equilibrium_with": ["the phases into which the crystal would decompose, in its place", "elemental Si", "solid NiSi₂ from the Materials Project"]}}, "bader_charges": {"method": "Bader's partition of r²SCAN's density in our DFT code, on VASP's structures and spins, in units of e. They are usually much smaller than formal charges.", "by_the_cell's_charge": {"0": {"guest": -0.19, "nearest_neighbours": [{"element": "Ge", "count": 3, "mean_charge": -0.35, "in_the_perfect_crystal": -0.35}, {"element": "Si", "count": 3, "mean_charge": 0.31, "in_the_perfect_crystal": 0.35}]}}}, "second_code": {"method": "Our DFT code repeated the stable states in r²SCAN as single points on VASP's structures and spins, with its own PAW files and its own energies of the elements. It then searched each for a lower electronic state, with the spin free and the atoms held. The structures, the band edges, any change in a larger supercell and any hydrogen-like estimate are taken from the first calculation, so those aren't checked.", "formation_energy_from_the_elements_in_mid_gap": {"VASP_eV": 1.11, "dft_eV": 1.11, "difference_as_percent": 0.8}, "search_by_charge": {"0": "It found no state more than 0.05 eV lower."}}}, "HSE06": {"method": {"name": "HSE06 supercell at one k-point, with the atoms relaxed from where r²SCAN left them after a search in PBEsol, and corrected for its size, with r²SCAN's changes of energy in a larger supercell of 128 atoms at four k-points", "program": "Our DFT code, after the semilocal runs in VASP 6.6.1, with our own scripts for the search, the relaxations and the size correction", "known_error": "As it's run here, against 9 measured levels of interstitials (all in Si or Ge), this method was 0.13 eV off on average, or 12% of the gap (28% at worst), where guessing mid-gap is 26% off. Any that it didn't find in the gap (2) count as at its edge. That missed our pass mark, since it lacked over a fifth of the levels. It gave no value for 1 more. The tests of the method as it's run here weren't blind: the calculation, and our rules for which values count, were refined after results on those cases had been seen, though nothing was fitted to them."}, "values": {"host_band_gap_eV": 1.09, "stable_charges": [1, 0], "transition_levels": [{"charges": "+1/0", "above_valence_band_eV": 0.06, "below_conduction_band_eV": 1.03}]}}, "DD-RSH-CAM": {"method": {"name": "DD-RSH-CAM supercell at one k-point, with the atoms relaxed from where r²SCAN left them after a search in PBEsol, and corrected for its size, with r²SCAN's changes of energy in a larger supercell of 128 atoms at four k-points", "program": "Our DFT code, after the semilocal runs in VASP 6.6.1, with our own scripts for the search, the relaxations and the size correction", "known_error": "As it's run here, against 9 measured levels of interstitials (all in Si or Ge), this method was 0.23 eV off on average, or 20% of the gap (54% at worst), and mostly too high, where guessing mid-gap is 26% off. Any that it didn't find in the gap (2) count as at its edge. That missed our pass mark, since it lacked over a fifth of the levels. It gave no value for 1 more. The tests of the method as it's run here weren't blind: the calculation, and our rules for which values count, were refined after results on those cases had been seen, though nothing was fitted to them."}, "values": {"host_band_gap_eV": 1.01, "stable_charges": [1, 0], "transition_levels": [{"charges": "+1/0", "above_valence_band_eV": 0.98, "below_conduction_band_eV": 0.03}]}}}, "agreement": "The functionals r²SCAN, HSE06 and DD-RSH-CAM disagree on whether this defect can turn positive (a donor level): in r²SCAN it is stable at a charge of 0; in HSE06 and DD-RSH-CAM at +1 and 0. A level counts here however deep it is, and needn't dope the crystal. Further charges may be stable in r²SCAN. The one level that can be compared is (+1/0): HSE06 and DD-RSH-CAM put it 6% and 97% of the way up their gaps, and differ by 91% of the gap. These results aren't independent: the hybrids start from r²SCAN's structures and spins, or from each other's, and try no other charge, and r²SCAN takes HSE06's band edges.", "formation_energy_from_the_elements_in_mid_gap": {"about": "The guest comes from its element at 0 K, and any atom that it replaces returns to its own, so no compound limits their chemical potentials. The Fermi level is in the middle of HSE06's gap, and each method has its own lowest charge there. The elements have r²SCAN's structures and magnetic orders in each method, but for weak moments and moves worth under 0.05 eV, and any change that r²SCAN found in a larger supercell is added in each. Unless it's noted otherwise, the r²SCAN and rev-vdW-DF2 values are VASP's, shifted by our DFT code's difference from it on single points in r²SCAN. The HSE06 value comes from the same code and supercells as its levels, with no dispersion forces. The rev-vdW-DF2 value comes from single points in VASP on r²SCAN's structures and spins, at each charge within 0.5 eV of the lowest in r²SCAN. HSE06's and rev-vdW-DF2's formation energies haven't been checked against measurements. HSE06's value rests on elemental Ni, and a hybrid is poorly suited to a magnetic metal.", "r²SCAN": {"program": "VASP, shifted towards our DFT code", "charge": 0, "energy_eV": 1.11}, "HSE06": {"program": "our DFT code", "charge": 0, "energy_eV": 0.93, "by_charge_with_fermi_level_at_valence_band_top_eV": {"+1": 0.87, "0": 0.93}}, "rev-vdW-DF2": {"program": "VASP, shifted towards our DFT code", "charge": 0, "energy_eV": 1.07}, "agreement": {"on_the_sign": "they agree", "spread_eV": 0.18, "spread_as_percent_of_the_mean_size": 17}}, "explaining_quantities": {"about": "These are for the first supercell, and the charges that came out stable, except those whose energy is only an estimate. Each functional relaxes from the last one's structure, and stops once it's predicted to gain under 8 meV more (16 in r²SCAN, after its first step), so distances may be a few hundredths of an Å off its own minimum, or still the last one's. One k-point can split bonds that should be equal, by as much as 6% for a soft centre in a narrow gap, and so a splitting of that size doesn't show a real distortion. A guest's move off its site may be false too. Orbitals are Kohn–Sham ones at the supercell's one k-point, which misses the band edges, and count from that functional's own valence-band top with no correction for the cell's charge, so they aren't transition levels. The nearest atoms needn't all be bonded.", "host_band_edges_on_r²SCAN's_structure_with_the_mean_potentials_aligned": {"r²SCAN": {"valence_band_top_eV": 0.0, "conduction_band_bottom_eV": 0.78}, "HSE06": {"valence_band_top_eV": -0.21, "conduction_band_bottom_eV": 0.89}}, "host_static_permittivity_in_r²SCAN_principal_values": [13.0, 13.0, 13.0], "r²SCAN": {"moments_and_shares": "within VASP's atomic spheres", "by_charge": {"0": {"nearest_atoms_Å": {"Si": [2.29, 2.31, 2.31], "Ge": [2.41, 2.44, 2.45]}, "largest_move_of_a_host_atom_Å": 0.07, "the_cell's_moment_μB": 0, "highest_filled_orbital": {"eV": -0.11, "percent_on_the_guest": 13}, "lowest_empty_orbital": {"eV": 1.07, "percent_on_the_guest": 15}}}}, "HSE06": {"moments_and_shares": "Hirshfeld's and Voronoi's, in our DFT code", "by_charge": {"+1": {"nearest_atoms_Å": {"Si": [2.31, 2.33, 2.33], "Ge": [2.4, 2.43, 2.43]}, "largest_move_of_a_host_atom_Å": 0.1, "the_cell's_moment_μB": 1, "moment_on_the_guest_μB": 0.46, "highest_filled_orbital": {"eV": -0.16, "percent_on_the_guest": 3}, "lowest_empty_orbital": {"eV": 0.72, "percent_on_the_guest": 28}}, "0": {"nearest_atoms_Å": {"Si": [2.29, 2.3, 2.31], "Ge": [2.41, 2.44, 2.45]}, "largest_move_of_a_host_atom_Å": 0.07, "the_cell's_moment_μB": 0, "highest_filled_orbital": {"eV": -0.18, "percent_on_the_guest": 7}, "lowest_empty_orbital": {"eV": 1.44, "percent_on_the_guest": 7}}}}, "DD-RSH-CAM": {"moments_and_shares": "Hirshfeld's and Voronoi's, in our DFT code", "by_charge": {"+1": {"nearest_atoms_Å": {"Si": [2.35, 2.38, 2.39], "Ge": [2.41, 2.46, 2.46]}, "largest_move_of_a_host_atom_Å": 0.12, "the_cell's_moment_μB": 1, "moment_on_the_guest_μB": 0.89, "highest_filled_orbital": {"eV": -0.22, "percent_on_the_guest": 1}, "lowest_empty_orbital": {"eV": 1.32, "percent_on_the_guest": 7}}, "0": {"nearest_atoms_Å": {"Si": [2.29, 2.3, 2.31], "Ge": [2.41, 2.44, 2.44]}, "largest_move_of_a_host_atom_Å": 0.07, "the_cell's_moment_μB": 0, "highest_filled_orbital": {"eV": -0.18, "percent_on_the_guest": 4}, "lowest_empty_orbital": {"eV": 1.37, "percent_on_the_guest": 5}}}}}, "structure": {"host": {"relaxed_in": "r²SCAN", "relaxed_by": "our DFT code", "cell": {"a": 5.547}, "sites": [["Ge", "4a", 0, 0, 0], ["Si", "4c", 0.25, 0.25, 0.25]], "starting_structure": "a calculated one from the Materials Project"}, "defect_in_r²SCAN": {"supercell_vectors_Å": [[-8.32, 0.0, 8.32], [0.0, 8.32, 8.32], [-8.32, 8.32, 0.0]], "the_16_nearest_atoms_from_the_guest_by_charge_Å": {"0": [["Si", 0.89, -0.85, 1.93], ["Si", -1.95, -0.85, -0.89], ["Si", 0.88, 1.94, -0.89], ["Ge", -0.52, -2.29, 0.52], ["Ge", 2.32, 0.53, 0.53], ["Ge", -0.54, 0.53, -2.33], ["Si", -1.88, 1.9, 1.88], ["Ge", -0.5, 0.53, 3.3], ["Ge", -0.51, 3.31, 0.5], ["Ge", -3.31, 0.53, 0.5], ["Si", 0.86, -3.63, -0.87], ["Si", 3.66, -0.85, -0.88], ["Ge", 2.23, -2.22, -2.24], ["Si", 0.87, -0.85, -3.67], ["Si", -1.92, -3.6, 1.92], ["Si", 3.64, 1.95, 1.92]]}}}, "notes": {"on all the methods": ["Charges from +4 to −2 were calculated, in a supercell of 54 atoms whose images lie 11.8 Å apart. There, at one mean-value k-point, away from Γ, VASP relaxed 85 defect structures with PBEsol, and then, with r²SCAN, the best at each charge that the defect held. A relaxation stops, often at its first step in the second functional, once it is predicted to gain under 4 meV more in the first or 8 meV in the second (16 after its first step), and that gain is counted. One that runs out of steps may have up to 50 meV left. The size correction (after Kumagai and Oba) uses a static permittivity of 13.0. Of the structures in PBEsol, 48 began from random places, at charges of +2, +1, 0 and −1, and eleven of these came to no usable end. Where PBEsol left other forms near the best there, the lowest few were relaxed in r²SCAN too. Last, one in PBEsol began from the best structure of a nearby charge. That stage found no clearly lower state that is counted.", "Only its likeliest places and some random ones were calculated, so a lower one may have been missed.", "A guest that takes a host atom's site, and leaves that atom between the others, can count as this defect too, but the search often misses such forms. The values aren't compared with those of the two as separate defects, which may cost less.", "Only the nearest neighbours are listed, so longer bonds may be left out.", "Every value leaves out spin–orbit coupling, which in r²SCAN narrows the host's gap by 0.06 eV (7%).", "The host was relaxed with its symmetry kept. On a coarser k-mesh that both codes took, VASP's gap with the supercell's PAW files differs from our DFT code's in HSE06 by +0.009 eV (+0.9%), and in DD-RSH-CAM by +0.058 eV (+5.8%). The conduction-band bottom is set by our DFT code's gap, so depths below it from VASP's cells would change by as much against VASP's own.", "DD-RSH-CAM's share of exact exchange comes from the electronic permittivity in r²SCAN, and wasn't made self-consistent. Fitted to the screening in the random-phase approximation on r²SCAN's bands, its inverse range is 1.22 Å⁻¹.", "The search can still miss a lower structure. In 91 settled defects of a random sample, twelve further random starting structures at each charge that they held lowered the least energy at some Fermi level by over 0.1 eV in 11, in r²SCAN's first supercell. The median of those falls was 0.4 eV (17% of the gap), and the largest 1.9 eV. Counting unstable charges too, 27 of 424 states fell by over 0.1 eV. This record's values include no such further random structures.", "To scale any error here, 0.1 eV is 9.1% of this crystal's gap in HSE06. The tests and other runs of ours that the methods' notes cite mostly used earlier builds of the programs."], "on r²SCAN": ["Aligned by the mean electrostatic potential, HSE06's valence-band top lies 0.21 eV below r²SCAN's, and its conduction-band bottom 0.11 eV above r²SCAN's, whose gap is 0.78 eV with the supercell's settings. Unless it is said below, a deep level stays put while those edges move, so its depth changes by that edge's shift.", "With r²SCAN, VASP also relaxed the states that are stable or nearly so in a larger supercell, of 128 atoms whose images lie 15.7 Å apart, and corrected them likewise. That changed their energies by +0.06 eV at +1 and +0.09 eV at 0. In that cell they and the perfect crystal were last relaxed with four k-points in place of one, which by itself changed their energies by up to 0.05 eV, except that a state with a trapped or a widely spread carrier kept one, and takes that change from a state without it. The results include those changes, while the structures are the first cell's. Any other charge takes the change of the nearest one that was repeated. Counting from the valence-band top, the first cell alone gave no level in the gap.", "The defect is neutral at every Fermi level, with no level in the gap. No positive state was found to be stable in the gap (though the crossing (+1/0) lies only 0.08 eV inside the valence band). No negative state was found to be stable in the gap (though the crossing (0/−1) lies only 0.36 eV inside the conduction band).", "At a charge of 0, it has 3 Si at 2.30 Å and 3 Ge at 2.41 to 2.45 Å.", "These energies put the crystal 14 meV per atom above its competing phases of other formulas, which is within the functional's error, so it is taken as level with them, which narrows the chemical potentials' range or fixes them. From its element at 0 K, whatever else that would form, it costs 1.05 eV less.", "Where Ni has a partly filled d or f shell, its levels are less sure, since r²SCAN misplaces such a shell. At a charge of +1 the defect misses being stable only because an empty level with a wide orbital is taken to move with the valence-band top. If that level is really the defect's own, the defect may turn positive in the gap after all.", "These numbers aren't settled, and are only for information. With the Fermi level at the valence-band top, the formation energy came out at 4.78 eV at a charge of +4.", "With the Fermi level at the valence-band top, the formation energy is 3.26 eV at a charge of +3 and 5.37 eV at −2. By these runs those charges are never stable, and in a larger cell the defect may not keep them.", "At a charge of +2, +1 and −1, where it isn't stable, the last carriers may be the band's own, which only so small a cell holds near the defect.", "The chemical potentials rest on energies at 0 K in r²SCAN, by our DFT code, of the elements, the host and any competing phases, each relaxed within its symmetry and searched for lower magnetic states in small cells. Those phases were picked from lists of known and predicted crystals by earlier calculations and learned potentials' estimates, so one may have been missed. Unmeasured cells that seem to be only the host with a little of the guest weren't counted."], "on HSE06": ["Our DFT code then relaxed the perfect cell and eight of the defect's structures in HSE06, on the same lattice. The perfect cell's atoms hardly moved. The valence-band top is the perfect cell's highest level, moved by HSE06's step from its k-point to the true top, and the gap of 1.1 eV is HSE06's by our DFT code.", "At each structure's end our DFT code searched for a lower electronic state, with the net spin free. The atoms were held in that search, so it can miss a state that is lower only once they have moved. For the states that count it found none more than 0.03 eV lower.", "With r²SCAN, VASP also relaxed the states that are stable or nearly so in a larger supercell, of 128 atoms whose images lie 15.7 Å apart, and corrected them likewise. That changed their energies by +0.06 eV at +1 and +0.09 eV at 0. In that cell they and the perfect crystal were last relaxed with four k-points in place of one, which by itself changed their energies by up to 0.05 eV, except that a state with a trapped or a widely spread carrier kept one, and takes that change from a state without it. HSE06 wasn't run in that cell, and its energies at those charges are given the same changes. Any other charge takes the change of the nearest one that was repeated.", "As the Fermi level rises through the gap, the defect's charge goes from +1 to 0. (+1/0) lies 0.06 eV above the valence-band top and 1.03 eV below the conduction-band bottom. No negative state was found to be stable in the gap (though the crossing (0/−1) lies only 0.32 eV inside the conduction band).", "Counting from the valence-band top, the study from r²SCAN's energies, in the same gap, has no level in the gap.", "At a charge of +1, with one unpaired electron and 46% of the atoms' spin on one Ni, it has 3 Si at 2.31 to 2.33 Å and 3 Ge at 2.42 Å. At a charge of 0, it has 3 Si at 2.30 Å and 3 Ge at 2.41 to 2.45 Å.", "In HSE06 some of the charge is in a band at a charge of +3, so that state is left out.", "The defect's own relaxation in HSE06 gained 0.01 eV at +4, 0.01 eV at +2, 0.02 eV at +1, 0.01 eV at 0, 0.00 eV at −1 and 0.01 eV at −2.", "Where Ni has a partly filled d or f shell, its levels are less sure, since its starting structures and spins come from semilocal functionals, and a hybrid too can misplace such a shell.", "The level (+1/0) lies so near the valence-band top that the charge +1 may not be stable."], "on DD-RSH-CAM": ["Our DFT code then relaxed the perfect cell and eight of the defect's structures in DD-RSH-CAM, on the same lattice. The perfect cell's atoms hardly moved. The valence-band top is the perfect cell's highest level, moved by DD-RSH-CAM's step from its k-point to the true top, and the gap of 1.0 eV is DD-RSH-CAM's by our DFT code. DD-RSH-CAM's share of exact exchange falls from 100% at short range to 8% at long range, which is the inverse of the crystal's electronic permittivity, and is half way between at 0.4 Å.", "At each structure's end our DFT code searched for a lower electronic state, with the net spin free. The atoms were held in that search, so it can miss a state that is lower only once they have moved. At a charge of +4 it found a state 1.12 eV lower, with a net moment of 2.0 μB, which isn't counted, since a carrier is in a band or a wide orbital there, which gains too much by exchange with itself in so small a cell. At a charge of +2 the state that counts is that search's, with two unpaired electrons, and lies 0.91 eV below the state with no net spin from which the search began, which is part of its gain on relaxing.", "With r²SCAN, VASP also relaxed the states that are stable or nearly so in a larger supercell, of 128 atoms whose images lie 15.7 Å apart, and corrected them likewise. That changed their energies by +0.06 eV at +1 and +0.09 eV at 0. In that cell they and the perfect crystal were last relaxed with four k-points in place of one, which by itself changed their energies by up to 0.05 eV, except that a state with a trapped or a widely spread carrier kept one, and takes that change from a state without it. DD-RSH-CAM wasn't run in that cell, and its energies at those charges are given the same changes. Any other charge takes the change of the nearest one that was repeated.", "As the Fermi level rises through the gap, the defect's charge goes from +1 to 0. (+1/0) lies 0.98 eV above the valence-band top and 0.03 eV below the conduction-band bottom. No negative state was found to be stable in the gap (though the crossing (0/−1) lies only 0.31 eV inside the conduction band).", "Counting from the valence-band top, the study from r²SCAN's energies, in HSE06's gap of 1.1 eV, has no level in the gap.", "At a charge of +1, with one unpaired electron and 86% of the atoms' spin on one Ni, it has 3 Si at 2.35 to 2.39 Å and 3 Ge at 2.41 to 2.46 Å. At a charge of 0, it has 3 Si at 2.30 Å and 3 Ge at 2.41 to 2.44 Å.", "In DD-RSH-CAM some of the charge is in a band at a charge of +3, so that state is left out.", "The defect's own relaxation in DD-RSH-CAM gained 0.09 eV at +4, 0.92 eV at +2, 0.14 eV at +1, 0.01 eV at 0, 0.01 eV at −1 and 0.05 eV at −2.", "Where Ni has a partly filled d or f shell, its levels are less sure, since its starting structures and spins come from semilocal functionals, and a hybrid too can misplace such a shell."]}, "run_times": ["HSE06 single point, with a search for lower states, in our DFT code (54 atoms): 10 s on one H200.", "HSE06 relaxation, with a search for lower states, in our DFT code, 9 runs (54 to 55 atoms): 16 to 41 s each on one H200.", "HSE06 band edges of the host in our DFT code (2 atoms): 5 s on 16 vCPUs (AMD EPYC).", "DD-RSH-CAM single point, with a search for lower states, in our DFT code (54 atoms): 24 s on one H200.", "DD-RSH-CAM relaxation, with a search for lower states, in our DFT code, 7 runs (54 to 55 atoms): 18 to 115 s each on one H200.", "DD-RSH-CAM band edges of the host in our DFT code (2 atoms): 8 s on 16 vCPUs (AMD EPYC).", "DD-RSH-CAM relaxation, with a search for lower states, in our DFT code, 2 runs (55 atoms): 82 s each on one H100.", "HSE06 single point of a reference in our DFT code (1 atoms): 94 s on 8 vCPUs (AMD EPYC).", "r²SCAN single point, with a search for lower states, in our DFT code, 2 runs (54 to 55 atoms): 42 to 67 s each on 8 vCPUs (AMD EPYC).", "r²SCAN single point of a reference in our DFT code (1 atoms): 4 s on 8 vCPUs (AMD EPYC)."]}